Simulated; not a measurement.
{"formula": "SiC", "space_group": "F-43m", "property": "the bulk modulus, at the volume where the RPA's energy is least", "method": {"name": "the RPA on the bulk modulus, starting from the crystal as relaxed in r²SCAN", "program": "VASP 6.6.1; our DFT code", "by_quantity": ["bulk modulus: RPA"], "in_general": "Exact exchange plus correlation in the random-phase approximation (RPA), on r²SCAN's orbitals, at five volumes, without vibrations. The ground state's own method gives the curve's shape. Against measurements listed by Goldzak et al. (2022) and Levämäki et al. (2014), it missed on average by 2% for seven simple insulators, 4% for ten nonmagnetic transition metals and 7% for five soft metals. r²SCAN missed by 3, 8 and 6%. VASP gives the exchange and correlation energies, or our DFT code for a soft metal, and in a check the other repeats them. Our own scripts choose the cells, combine and extrapolate the runs, and fit the curve.", "caveats": ["The error is judged from the energies' scatter and their changes with the settings, and from the error of the volume, on which a modulus depends steeply. It leaves out the RPA's own error."]}, "notes": ["VASP calculated the energy by the RPA, with exact exchange, on r²SCAN's orbitals, at 8.46, 9.35, 10.33, 11.42 and 12.62 Å³ per atom.", "The error is judged from the energies' scatter and their changes with the settings, and from the error of the volume, on which a modulus depends steeply. It leaves out the RPA's own error. The calculations went as far as 125 k-points."], "structure": {"cell": {"a": 4.356}, "sites": [["Si", "4a", 0, 0, 0], ["C", "4c", 0.25, 0.25, 0.25]], "relaxed_in": "r²SCAN", "starting_structure": "a measured one from the Crystallography Open Database"}, "values": {"bulk_modulus_by_the_RPA_in_GPa": 224}, "notes_on_the_results": {"notes": ["Bulk modulus by the RPA: 224 ± 8 GPa, at zero pressure and without vibrations. That is at 10.39 Å³ per atom, where its energy is least.", "From the same cells r²SCAN gives 227 GPa, at its own 10.33 Å³ per atom. The two methods' own moduli differ by no more than the error, so this doesn't settle which is the larger.", "At those volumes the RPA's energy lies 348, 86, 0, 60 and 242 meV per atom above the lowest of them, and r²SCAN's figures are 331, 78, 0, 69 and 258.", "r²SCAN's curve is scaled and tilted to fit the RPA's energies, which scatter about it by 0.6 meV per atom. The symmetry is kept, so nothing here tests whether the crystal is stable."], "on_the_method": {"uncertainty_of_the_calculation": {"bulk modulus": "7 GPa"}}}, "run_times": {"this_calculation": ["Our DFT code, r²SCAN relaxation in a fixed cell, 5 runs (2 atoms, 12×12×12 k-mesh, 1 step): 2 s each on 4 vCPUs, summing to 10 s."]}}